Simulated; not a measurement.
{"formula": "ScPd", "space_group": "Pm-3m", "property": "the formation energy and the cohesive energy", "method": {"name": "the RPA on formation and cohesion, starting from the crystal as relaxed in r²SCAN", "program": "VASP 6.6.1", "as_run": ["VASP calculated the energy by the RPA, with exact exchange, on r²SCAN's orbitals, for the structure that r²SCAN relaxed, and moved no atom."], "by_quantity": ["formation energy, cohesive energy: RPA"], "in_general": "Exact exchange plus correlation in the random-phase approximation (RPA), on r²SCAN's orbitals, for the relaxed crystal, its elements and most free atoms, without vibrations. It takes metals and magnets. In our tests it missed 41 measured formation enthalpies by 0.05 eV per atom on average, and r²SCAN by 0.07. Twelve light insulators' cohesive energies were 0.1 to 0.4 eV per atom below the measurements in Goldzak et al. (2022). VASP gives the exchange and correlation energies. In a second check, our DFT code repeats them for the crystal and most elements, but no free atom. Our own scripts combine and extrapolate runs with several cutoffs, k-meshes, boxes and frozen cores.", "caveats": ["The error is judged from the changes with the k-mesh and from tests against a second program. The cohesive energy's error also has an allowance for the free atoms, which is largest, and partly a guess, for an open d shell. Both errors leave out the RPA's own error.", "The RPA's orbitals, r²SCAN's and not PBEsol's, were chosen here partly because they matched measured energies and volumes slightly better, in tests that may have included this crystal."]}, "notes": ["VASP calculated the energy by the RPA, with exact exchange, on r²SCAN's orbitals, for the structure that r²SCAN relaxed, and moved no atom.", "The error is judged from the changes with the k-mesh and from tests against a second program. The cohesive energy's error also has an allowance for the free atoms, which is largest, and partly a guess, for an open d shell. Both errors leave out the RPA's own error. Between two forms of one formula the elements cancel, which usually leaves an error of 0.01 to 0.025 eV per atom. The calculations went as far as 216 k-points for ScPd."], "values": {"formation_energy_by_the_RPA_in_eV_per_atom": -0.93, "cohesive_energy_by_the_RPA_in_eV_per_atom": 4.68}, "structure": {"cell": {"a": 3.294}, "sites": [["Sc", "1a", 0, 0, 0], ["Pd", "1b", 0.5, 0.5, 0.5]], "relaxed_in": "r²SCAN", "starting_structure": "a measured one from the Crystallography Open Database"}, "notes_on_the_results": {"notes": ["Formation energy by the RPA: −0.93 ± 0.03 eV per atom, from hcp Sc (space group P6_3/mmc) and fcc Pd (space group Fm-3m), whose energies were found beforehand. Solid Sc and Pd are as r²SCAN+rVV10 relaxed them.", "r²SCAN itself gives a formation energy of −0.908 eV per atom. From the RPA's forms of the elements, without the false moments that it gives metallic Sc and Pd, it would give about −0.93.", "Cohesive energy by the RPA: 4.68 ± 0.15 eV per atom, from free atoms, without zero-point motion. For comparison, it gives 3.9 ± 0.3 for hcp Sc and 3.57 for fcc Pd, in eV per atom.", "r²SCAN itself gives a cohesive energy of 4.97 eV per atom."], "on_the_method": {"uncertainty_of_the_calculation": {"formation energy": "0.03 eV per atom", "cohesive energy": "0.15 eV per atom"}}}, "run_times": {"this_calculation": ["Choice of k-meshes: 1 s on 4 vCPUs (AMD EPYC).", "VASP, r²SCAN ground state (2 atoms, 18×18×18 k-mesh): 51 s on 16 vCPUs (Intel Xeon).", "VASP, RPA@r²SCAN total energy with its ground state (2 atoms, 4×4×4 k-mesh, 460 eV cutoff, all bands, 307 eV response cutoff): 9.0 min on 16 vCPUs (AMD EPYC).", "VASP, RPA@r²SCAN total energy at reduced cutoffs with its ground state, 3 runs (2 atoms, 380 eV cutoff, bands to 204 eV, 139 eV response cutoff): from 51 s (4×4×4 k-mesh) to 3.5 min (6×6×6 k-mesh) on 16 vCPUs, summing to 7.2 min.", "Together these used 4.5 vCPU-hours."]}}